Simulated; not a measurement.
{"formula": "Sr6SeS5", "space_group": "C2/m", "property": "doping limits", "method": {"name": "r²SCAN+rVV10 supercells of the charged native defects, at one k-point, corrected for their size, and set against HSE06's band edges", "program": "VASP 6.6.1, with our DFT code for the band edges and the permittivity, and pydefect 0.10.1 for the correction", "known_error": "Where two crystals' limits differed by 0.75 eV or more, the one with the lower value had reached the higher measured carrier density in 26 of 26 p-type pairs, mostly against three oxides, and 36 of 47 n-type ones, and in wide gaps the limits can be too hopeful by 0.7 eV or more."}, "notes": ["The limits are from vacancies of Sr, Se and S; interstitial Sr, Se and S; the antisites S on Sr, Se on Sr, Sr on S and Sr on Se. Net charges are in brackets, with any spin. With its electrons paired, each is taken at its usual charges, or, if it has none, at growing charges of both signs, up to one that is too great for it, and beyond 4 only as far as its ions' full charges lead. Unpaired electrons are tried where one of those states has a level for them. A listed state needn't be the defect's stable one anywhere in the gap, and at a high charge may include carriers that the host traps beside it. The supercell has 48 atoms, and its images lie 11.3 Å apart. There, at one mean-value k-point, away from Γ, VASP relaxed 109 defect structures with PBEsol, and then, with r²SCAN+rVV10, each defect's best at each charge that it held. A relaxation stops, often at its first step in the second functional, once it is predicted to gain under 4 meV more in the first or 8 meV in the second, and that gain is counted. One that runs out of steps may have up to 50 meV left. The size correction (after Kumagai and Oba) uses a static permittivity of 10.3.", "A limit is the Fermi level at which the first of these native defects costs nothing, and says nothing of whether a dopant dissolves or is shallow.", "The remaining notes are on the crystal's structure and ground state.", "The gap in r²SCAN+rVV10 is typically 20 to 30% too narrow, by our tests."], "values": {"host_band_gap_eV": 3.35, "p_type_limit_above_valence_band_eV": -0.33, "n_type_limit_below_conduction_band_eV": -1.43, "growth_for_these_limits": "the best for each doping"}, "structure": {"cell": {"a": 7.416, "b": 12.844, "c": 7.414, "beta": 109.48}, "sites": [["Sr", "4i", 0.2543, 0, 0.7466], ["Sr", "8j", 0.2464, 0.3306, 0.7477], ["Se", "2a", 0, 0, 0], ["S", "2d", 0, 0.5, 0.5], ["S", "4g", 0, 0.3333, 0], ["S", "4h", 0, 0.1659, 0.5]], "relaxed_in": "r²SCAN+rVV10", "starting_structure": "a calculated one from the Alexandria database"}, "ground_state": {"method": "r²SCAN+rVV10", "program": "our DFT code", "energy_above_hull_meV_per_atom": 4, "magnetic_order": "none"}, "notes_on_the_results": {"notes": ["Aligned by the mean electrostatic potential, HSE06's valence-band top lies 0.38 eV below r²SCAN+rVV10's, and its conduction-band bottom 0.21 eV above r²SCAN+rVV10's, whose gap is 2.76 eV with the supercell's settings. The chemical potentials are bounded by the crystal's competing phases, calculated in our DFT code with r²SCAN+rVV10 at 0 K. Any lower form of its own formula is ignored. These energies put the crystal 4 meV per atom above its competing phases of other formulas, which is within the functional's error, so it is taken as level with them, which narrows the chemical potentials' range or fixes them.", "p-type limit: −0.33 eV, counted from the valence-band top into the gap, and so inside the band. Only with the Fermi level there would the S vacancy (2+) and Se on Sr (2+) cost nothing. In a gap this wide, the error in that edge leaves it open whether p-type doping is hindered. This is with chemical potentials, counted from the elements at 0 K, of −4.62 eV for Sr, −0.16 eV for Se and −0.36 eV for S, in equilibrium with solid SrS from the Materials Project and solid SrSe from the Materials Project.", "In that growth, with the Fermi level at the valence-band top, the formation energies, in the order in which the donors would pin it, are 0.67 eV for the S vacancy (2+), 0.67 eV for Se on Sr (2+), 0.71 eV for the Se vacancy (2+), 1.69 eV for S on Sr (2+), 4.75 eV for Sr on S (4+), 4.86 eV for Sr on Se (4+), 1.53 eV for Se on Sr (+, spin 1/2), 3.28 eV for interstitial Sr (2+), 5.49 eV for Sr on S (3+, spin 1/2), 5.56 eV for Sr on Se (3+, spin 1/2), 2.16 eV for S on Sr (+, spin 1/2), 2.23 eV for the Se vacancy (+, spin 1/2), 2.24 eV for the S vacancy (+, spin 1/2), 7.49 eV for Sr on S (2+), 7.60 eV for Sr on Se (2+), 6.35 eV for interstitial Sr (+, spin 1/2), 10.26 eV for Sr on Se (+, spin 1/2) and 10.32 eV for Sr on S (+, spin 1/2). Around the S vacancy (2+), its 6 nearest Sr (at first 3.02 Å away) move about 0.25 Å outwards.", "n-type limit: −1.43 eV, counted from the conduction-band bottom into the gap, and so inside the band. Only with the Fermi level there would the Sr vacancy (2−) cost nothing. This is with chemical potentials, counted from the elements at 0 K, of 0.00 eV for Sr, −4.78 eV for Se and −4.98 eV for S, in equilibrium with elemental Sr, solid SrS from the Materials Project and solid SrSe from the Materials Project.", "In that growth, with the Fermi level at the conduction-band bottom, the formation energies, in the order in which the acceptors would pin it, are 2.86 eV for the Sr vacancy (2−), 9.48 eV for Se on Sr (4−), 9.57 eV for S on Sr (4−), 8.80 eV for Se on Sr (3−, spin 1/2), 5.87 eV for Sr on S (2−), 9.02 eV for S on Sr (3−, spin 1/2), 6.05 eV for interstitial S (2−), 6.27 eV for Sr on Se (2−, spin 1), 6.92 eV for interstitial Se (2−), 8.43 eV for S on Sr (2−), 8.44 eV for Se on Sr (2−), 4.62 eV for Sr on S (−, spin 1/2), 5.58 eV for Sr on Se (−, spin 1/2), 5.81 eV for the Sr vacancy (−, spin 1/2), 6.65 eV for interstitial S (−, spin 1/2), 7.19 eV for interstitial Se (−, spin 1/2), 10.03 eV for Se on Sr (−, spin 1/2) and 10.25 eV for S on Sr (−, spin 1/2). Where a defect costs more at a greater charge, by these energies it never takes that charge with the Fermi level in the gap. Around the Sr vacancy (2−), its 5 nearest S (at first 2.99 to 3.04 Å away) move about 0.15 Å outwards, and its nearest Se (at first 3.07 Å away) moves about 0.05 Å outwards.", "HSE06 often falls short in a gap this wide. DD-RSH-CAM, a hybrid whose exact exchange follows the crystal's screening in r²SCAN, puts the band edges 4.1 eV apart, by our DFT code and without spin–orbit coupling. With its edges in place of HSE06's, the same defects would give a p-type limit of 0.12 eV and an n-type limit of −1.09 eV. In our tests on four oxides and nitrides, published n-type limits lay within about 0.2 eV of DD-RSH-CAM's, and three p-type ones between the two hybrids'.", "S on Sr (4+), S on Sr (3+), Se on Sr (4+) and Se on Sr (3+) are left out, since each doesn't hold that charge here, and takes electrons from the valence band or from distant atoms. The S vacancy (2−), the S vacancy (−), the Se vacancy (2−), the Se vacancy (−), Sr on S (4−), Sr on S (3−), Sr on Se (4−) and Sr on Se (3−) are left out, since each doesn't hold that charge here, and gives electrons to the conduction band or to distant atoms. Whether a defect holds a charge was tested only in PBEsol or r²SCAN, so a state that is left out might be held with the Fermi level between r²SCAN's band edge and HSE06's. Both limits lie beyond r²SCAN's own band edges, so such a state could pin the Fermi level sooner. A hole or an electron in a wide orbital that is made of a band's own states is taken to move with that band's edge from r²SCAN to HSE06. The formation energies above include that change, which is 0.21 eV for interstitial Sr (+, spin 1/2), 0.38 eV for the Sr vacancy (−, spin 1/2), 0.84 eV for Sr on S (2−), 0.21 eV for Sr on S (−, spin 1/2), 0.42 eV for Sr on Se (2−, spin 1) and 0.21 eV for Sr on Se (−, spin 1/2). Far inside a band, a charge state that wasn't calculated can form first. So may one that the defect doesn't hold at the band's edge. Such a limit can therefore be too hopeful, by up to about 1 eV."]}, "run_times": {"this_property": ["Our DFT code, r²SCAN single point, 2 runs (12 atoms): 9 s (3×3×3 k-mesh) and 21 s (5×5×5 k-mesh) on 4 vCPUs (AMD EPYC).", "Our DFT code, r²SCAN single point with band energies (12 atoms, 3×3×3 k-mesh, bands at 77 k-points): 9 s on 16 vCPUs (AMD EPYC).", "Our DFT code, r²SCAN single point with band energies, 2 runs (12 atoms, 3×3×3 k-mesh): 11 s (bands at 17 k-points) and 13 s (bands at 18 k-points) on 4 vCPUs (AMD EPYC).", "Our DFT code, HSE06 single point with band energies, 2 runs (12 atoms, 3×3×3 k-mesh): 45 s (bands at 3 k-points) and 54 s (bands at 1 k-point) on 16 vCPUs (AMD EPYC).", "Our DFT code, r²SCAN single point with band energies (12 atoms, 4×4×4 k-mesh, bands at 4 k-points): 11 s on 4 vCPUs (AMD EPYC).", "Our DFT code, r²SCAN DFPT Γ-point phonons, permittivity and Born charges with their ground state (12 atoms, 3×3×3 k-mesh, further k-points of its own for the field's response): 36 s on 16 vCPUs (AMD EPYC).", "pydefect, finite-size charge corrections, 147 runs: 1 to 3 s each on 4 vCPUs, summing to 4.9 min.", "Our DFT code, r²SCAN DFPT permittivity and Born charges with their ground state (12 atoms, 3×3×3 k-mesh, further k-points of its own for the field's response): 16 s on 16 vCPUs (AMD EPYC).", "Our DFT code, RPA@r²SCAN dielectric matrix at one q-point with its ground state (12 atoms, 3 k-points, 1,389 empty bands, 150 eV screening cutoff): 30 s on 16 vCPUs (AMD EPYC).", "Our DFT code, DD-RSH-CAM single point (12 atoms, 3×3×3 k-mesh): 49 s on 16 vCPUs (AMD EPYC).", "Our DFT code, DD-RSH-CAM's screened stand-in single point with band energies, 2 runs (12 atoms, 3×3×3 k-mesh): 56 s (bands at 1 k-point) and 62 s (bands at 3 k-points) on 16 vCPUs (AMD EPYC).", "Its runs, timed or not, include those on the perfect crystal, and any on an element, but not those behind its hull of competing phases."]}}